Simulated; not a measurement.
{"formula": "Pr5Ga3", "space_group": "P4/ncc", "property": "relaxed structure and formation energy", "method": {"name": "r²SCAN", "program": "our DFT code", "known_error": "On compounds of trivalent lanthanides with 4f in the core in our tests, it missed measured volumes by 1.5% and five formation enthalpies by 0.1 eV per atom on average. Its competing phases and elements may have used any of our builds. Put on one zero, their energies agreed within 0.13 meV per atom in nine of ten, but about one magnetic run in fifty ended in another state."}, "notes": ["A learned potential took the relaxation's first steps, and DFT finished it. No distortion of lower symmetry was looked for, except any that an order of spins or orbitals brings, so the crystal may be unstable against one.", "The hull is built from a list of measured and predicted phases of these elements, in the same method. Most of those were relaxed by a learned potential and then loosely by DFT, which in a few left the potential's cell as it was.", "The states at the Fermi level are averaged over about 0.1 eV.", "A label such as Pr1 counts that element's sites, in the structure's order.", "The formation energy is relative to double hcp Pr and α-Ga.", "Pr is calculated as trivalent, with its 4f electrons held in the core, so their moment and levels are left out. Its PAW file is pslibrary's, regenerated with an added f projector that was set by agreement with VASP.", "Holding 4f in the core leaves false steps in formation energy from one lanthanide to the next. The energy above the hull mostly cancels these steps. A frozen 4f shell overstates the lanthanides' contraction."], "caution": "Some of these results are doubtful; see the notes after them.", "structure": {"origin_choice": 2, "cell": {"a": 7.963, "c": 14.64}, "sites": [["Pr", "4c", 0.25, 0.25, 0.2164], ["Pr", "16g", 0.0636, 0.5912, 0.1038], ["Ga", "4c", 0.25, 0.25, 0.0041], ["Ga", "8f", 0.1325, 0.8675, 0.25]], "relaxed_in": "r²SCAN", "before_relaxation": {"source": "a measured one from the Crystallography Open Database", "space_group": "P4/ncc", "origin_choice": 2, "cell": {"a": 7.939, "c": 14.5}, "sites": [["Pr", "4c", 0.25, 0.25, 0.215], ["Pr", "16g", 0.072, 0.578, 0.104], ["Ga", "4c", 0.25, 0.25, 0], ["Ga", "8f", 0.135, 0.865, 0.25]]}}, "values": {"formation_energy_eV_per_atom": -0.535, "energy_above_hull_meV_per_atom": 0, "band_gap_eV": 0.0, "states_at_fermi_level_per_eV_per_atom": 0.75, "unenhanced_sommerfeld_coefficient_mJ_per_K2_per_mol_of_atoms": 1.77, "density_g_per_cm3": 6.54, "volume_Å3_per_atom": 29.01, "magnetic_order_without_4f_moments": "ferromagnetic", "kind_of_order_is_decided_in_this_method": false, "net_moment_without_4f_moments_μB_per_formula_unit": 0.66, "dimensions_of_bonding": 3, "is_polar": false, "nearest_neighbours_Å": {"Ga–Ga": 2.65, "Pr–Ga": 3.11}, "neighbours": {"Pr1": "5 Ga (1 at 3.11 and 4 at 3.22 Å) and 8 Pr (4 at 3.51 and 4 at 3.84 Å)", "Pr2": "5 Ga at 3.12 to 3.42 Å and 6 Pr at 3.51 to 3.96 Å", "Ga1": "9 Pr (1 at 3.11, 4 at 3.21 and 4 at 3.42 Å)", "Ga2": "1 Ga at 2.65 Å and 8 Pr at 3.12 to 3.25 Å"}, "lowest_mixture_of_other_formulas": [{"formula": "Pr3Ga2", "space_group": "I4/mcm", "share_of_atoms": 0.729, "formation_energy_eV_per_atom": -0.557, "structure_is_by_analogy": true}, {"formula": "Pr9Ga4", "space_group": "I4/m", "share_of_atoms": 0.271, "formation_energy_eV_per_atom": -0.432, "structure_is_from": "the Materials Project"}], "energy_above_that_mixture_meV_per_atom": -11}, "measured": ["Measured at an unlisted temperature: a = 7.939 Å and c = 14.500 Å (Cirafici and Franceschi, Journal of the Less-Common Metals 66, 137, 1979; COD 1523403). The relaxed volume is 1.6% larger. In the measured cell, the relaxed fractional coordinates put every atom within 0.13 Å of its measured place. One Pr atom's 4 nearest Pr in the measured crystal lie at a mean of 3.37 Å, and in the relaxed one the same atoms lie at a mean of 3.51 Å. Either the calculation or the measurement may be at fault, since published coordinates are often much less sure than the cell.", "Measured: volume 28.56 Å³/atom (diffraction)."], "notes_on_the_results": {"notes": ["Its only moments lie outside the 4f shells of Pr. The real crystal's order would be set by the 4f moments, which are left out.", "Learned potentials relaxed some other structures of this formula and put them higher, and DFT didn't calculate them, so one may still be lower. The nearest are in space groups C2/m and I4/mcm, and are estimated to lie about 30 and 50 meV per atom higher.", "The relaxed crystal is itself among the listed phases, one from the Materials Project, and the Materials Project or the COD lists a sample in its space group.", "The magnetic order is undecided, since the lowest states are too close to rank with confidence. DFT often gives a metal weak moments, outside its 4f shells, that the real one lacks, so this one's may not be real. In the real crystal, ordered 4f spins can induce such weak moments, and set their order."]}, "run_times": {"relaxation_and_ground_state": ["The learned potential PET-OMat, first guess at the structure, which DFT may not use (32 atoms): 14 s on 4 vCPUs (AMD EPYC).", "Our DFT code, r²SCAN single point, 16 runs: from 16 s (32 atoms, 75 k-points, light settings) to 3.6 min (32 atoms, 75 k-points, spin-polarised, light settings) on 16 vCPUs, summing to 18 min.", "Our DFT code, r²SCAN relaxation, 3 runs (32 atoms): from 20 s (75 k-points, 4 steps) to 2.1 min (75 k-points, spin-polarised, 6 steps) on 16 vCPUs (AMD EPYC), summing to 3.1 min.", "Our DFT code, r²SCAN single point with band energies (32 atoms, 100 k-points, bands at 45 k-points, spin-polarised): 2.5 min on 16 vCPUs (AMD EPYC).", "Together these used 6.3 vCPU-hours."]}}